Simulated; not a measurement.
{"formula": "CdCN2", "space_group": "R-3m", "property": "point defect", "of": {"defect": "Mg on Cd's site"}, "method": {"name": "HSE06 supercell at one k-point, with the atoms held where r²SCAN left them after a search in PBEsol, and corrected for its size", "program": "VASP 6.6.1, with our DFT code for the band gap and the permittivities, and pydefect 0.10.1 for the correction", "known_error": "This sort of defect wasn't checked systematically, but donors' levels deeper than 0.1 eV were 0.3 eV from measured ones on average, and anion vacancies' 0.5 eV."}, "notes": ["Charges from +2 to −2 were calculated, in a supercell of 64 atoms whose images lie 9.5 Å apart. There, at one mean-value k-point, away from Γ, VASP relaxed twelve defect structures with PBEsol, and then, with r²SCAN, the best at each charge that the defect held. A relaxation stops, often at its first step in the second functional, once it is predicted to gain under 4 meV more in the first or 8 meV in the second, and that gain is counted. One that runs out of steps may have up to 50 meV left. The size correction (after Kumagai and Oba) uses a static permittivity of 8.1 to 16.9 by axis.", "The remaining notes are on the crystal's structure and ground state.", "The gap in r²SCAN is typically 20 to 30% too narrow, by our tests."], "caution": "Some of these results are doubtful; see the notes after them.", "values": {"host_band_gap_eV": 3.63, "stable_charges": null, "transition_levels": [{"charges": "0/-2", "above_valence_band_eV": null, "below_conduction_band_eV": null}]}, "structure": {"cell": {"a": 3.547, "c": 14.549}, "sites": [["Cd", "3a", 0, 0, 0], ["C", "3b", 0, 0, 0.5], ["N", "6c", 0, 0, 0.4156]], "relaxed_in": "r²SCAN", "starting_structure": "a measured one from the Crystallography Open Database"}, "ground_state": {"method": "r²SCAN", "program": "our DFT code", "energy_above_hull_meV_per_atom": 0, "magnetic_order": "none"}, "notes_on_the_results": {"notes": ["VASP then ran HSE06 on two of the defect's structures and on the perfect cell, with the atoms held. Those are the states that were stable in r²SCAN or might become so, and the hybrid hasn't tested any other charge. The valence-band top is the perfect cell's highest level, moved by r²SCAN's step from its k-point to the true top, and the gap of 3.6 eV is HSE06's by our DFT code.", "The study in r²SCAN has these doubts. At a charge of −2, but for the move of the conduction-band bottom to HSE06's, electrons are bound hardly more deeply than in the perfect crystal, if at all, and may lie on the host. So that charge isn't counted. Whether a charge more negative than 0 is stable isn't known, since that turns on an energy that this method can't give. The hybrid ran only on its structures, so a level beside a charge of −2 isn't settled here either.", "As the Fermi level rises through the gap, the defect's charge seems to go from 0 to −2. (0/−2) isn't settled: at a charge of −1, its hole might trap itself in so polar a crystal, and no distortion that would trap it was calculated. Whatever that state's energy, the charges 0 and −2 cross 3.46 eV above the valence-band top and 0.17 eV below the conduction-band bottom. The charge of 0 may not be stable at all, since the state at a charge of −1 may lie lower. No positive state was found to be stable in the gap.", "Counting from the valence-band top, the study from r²SCAN's energies, in the same gap, has (0/−2) unsettled at 3.39 eV. Not all of that study's levels are settled.", "At a charge of 0, it has 6 N at 2.24 Å, where Cd had 6 N at 2.37 Å. At a charge of −2, it has 6 N at 2.16 to 2.19 Å, where Cd had 6 N at 2.37 Å.", "An electron that might trap itself beside it wasn't sought. This Mg has its usual valence at a charge of 0, so at −2 the last electrons may be trapped on the host's atoms beside it. Places off the site weren't searched at a charge of 0, and so small an ion may lie lower at one. Only the nearest neighbours are listed, so longer bonds may be left out.", "HSE06 often makes so wide a gap too narrow, by a few tenths of an eV or, in the widest, by over 2 eV, so levels may lie further from one edge or both than is given, and one just inside the true gap may be missed."]}, "run_times": {"this_property": ["Our DFT code, r²SCAN single point (4 atoms, 196 k-points): 4 s on 4 vCPUs (AMD EPYC).", "Our DFT code, HSE06 single point with band energies (4 atoms, 196 k-points, bands at 2 k-points): 13 s on 16 vCPUs (AMD EPYC).", "Our DFT code, r²SCAN single point with band energies (4 atoms, 320 k-points, bands at 4 k-points): 4 s on 4 vCPUs (AMD EPYC).", "Our DFT code, r²SCAN DFPT Γ-point phonons, permittivity and Born charges with their ground state (4 atoms, 320 k-points, further k-points of its own for the field's response): 14 s on 4 vCPUs (AMD EPYC).", "pydefect, finite-size charge corrections, 13 runs: 2 to 4 s each on 4 vCPUs, summing to 35 s.", "Its runs, timed or not, include those on the perfect crystal, and the semilocal search for the defect's structures."]}}